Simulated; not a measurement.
{"formula": "LaPdPtGa2", "space_group": "P4/nmm", "property": "orbital make-up of the electronic states", "method": {"name": "r²SCAN, with Löwdin's projections of the states", "program": "our DFT code", "known_error": "In our tests on 61 crystals, our DFT code and VASP agreed within 0.05 eV on a centre and 1 point on a share nine times in ten, but another choice of orbitals often changes a share by 10 to 60% of itself, and typically moves a centre by 0.1 eV, or by 0.3 for an early metal's d and 0.7 for a metal's p."}, "notes": ["Our DFT code projects the states on free atoms' orbitals, made orthogonal by Löwdin's method, and our own script averages over energy, so counts and shares are approximate.", "A shell's centre is the mean energy of the middle 80% of its filled states, over all its element's atoms, and its marks are the means around their 10% and 90% points. Its count includes its share of the bonds, so a formally empty shell has one too.", "Energies are from the Fermi level, and states are counted down to −12 eV, or −17 for La 5d, Ga 4s and Ga 4p. A shell may have gaps between its marks, so its centre is a mean and needn't be a level. Weight in a distant band can pull a mark far out, and the centre too.", "Densities of states are of both spins, and are converged to about 5%, except beside narrow peaks and in dips. Those at the Fermi level are averaged over about 0.1 eV, so beside a steep edge they take in its tail.", "The rest of the states lies in shells that aren't named, such as most elements' outer s, or in no orbital, as between the atoms. Most metals' empty p shells aren't projected on, so their neighbours' counts and shares take in part of that weight.", "The d shell of La is wide enough to take in part of the neighbours' states, so its weight in the filled states and at the Fermi level can be too high.", "The f shell of La is empty in the free atom, so its count is mixed in from other states, and its weight in the filled states and at the Fermi level depends much on the projection.", "These states are calculated without spin–orbit coupling, which would split Pt 5d."], "values": {"filled_shells": {"La 5d": {"electrons_per_atom": 2.0, "centre_eV": -2.65, "lower_mark_eV": -7.0, "upper_mark_eV": -0.2}, "La 4f": {"electrons_per_atom": 0.2, "centre_eV": -1.96, "lower_mark_eV": -4.8, "upper_mark_eV": -0.2}, "Pd 4d": {"electrons_per_atom": 9.3, "centre_eV": -3.39, "lower_mark_eV": -4.7, "upper_mark_eV": -2.2}, "Pt 5d": {"electrons_per_atom": 8.9, "centre_eV": -3.59, "lower_mark_eV": -5.1, "upper_mark_eV": -2.2}, "Ga 4s": {"electrons_per_atom": 1.2, "centre_eV": -6.67, "lower_mark_eV": -8.6, "upper_mark_eV": -1.7}, "Ga 4p": {"electrons_per_atom": 2.1, "centre_eV": -2.95, "lower_mark_eV": -6.0, "upper_mark_eV": -0.3}}, "states_at_the_fermi_level_per_eV_per_atom": 0.6, "mean_states_per_eV_per_atom_in_ranges_from_the_fermi_level": {"−1.5 to 0 eV": 0.48, "−0.3 to 0 eV": 0.63, "0 to 0.3 eV": 0.59, "0 to 1.5 eV": 0.49}, "shares_at_the_fermi_level_percent": {"Ga 4p": 40, "La 5d": 28, "Pd 4d": 10, "Pt 5d": 8, "Ga 4s": 4, "La 4f": 3, "the rest": 7}, "states_at_the_fermi_level_per_eV_per_atom_of_its_element": {"La 5d": 0.84, "La 4f": 0.096, "Pd 4d": 0.29, "Pt 5d": 0.23, "Ga 4s": 0.062, "Ga 4p": 0.61}}, "structure": {"origin_choice": 2, "cell": {"a": 4.422, "c": 10.011}, "sites": [["La", "2c", 0.25, 0.25, 0.2532], ["Pd", "2a", 0.75, 0.25, 0], ["Pt", "2c", 0.25, 0.25, 0.6299], ["Ga", "2b", 0.75, 0.25, 0.5], ["Ga", "2c", 0.25, 0.25, 0.8784]], "relaxed_in": "r²SCAN", "starting_structure": "a calculated one from the Open Quantum Materials Database"}, "ground_state": {"method": "r²SCAN", "program": "our DFT code", "energy_above_hull_meV_per_atom": 0, "magnetic_order": "none"}, "notes_on_the_results": {"notes": ["Within 1.5 eV of the Fermi level the density of states, per eV and atom and averaged over about 0.1 eV, is highest (0.71) at −0.35 eV. Within 1.5 eV of the Fermi level it is lowest (0.25) at the lower end of that range."]}, "run_times": {"this_property": ["Our DFT code, r²SCAN single point with density of states (10 atoms, 256 k-points, 1,575-point k-mesh for the density of states): 18 s on 16 vCPUs (AMD EPYC)."]}}